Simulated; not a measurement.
{"material": "amorphous Ga₀.₆Zr₀.₄O₁.₇ on Si", "family": "amorphous insulators on silicon, germanium and other cubic channels", "design": {"channel": "Si", "host": "Ga", "guest": "Zr", "share": 0.4, "nitrogen": 0}, "what": "one cell of amorphous Ga₀.₆Zr₀.₄O₁.₇", "formula": "Ga24Zr16O68", "method": "Quenched from the melt with the learned potential PET-MAD, which also gave the vibrations, and relaxed with its cell in r²SCAN (our DFT code). The gap with vibrations is from one snapshot, so its difference from the gap at rest is noisy. A gap is at Γ. It passes over one filled level for every 20 anions, and up to as many empty ones that are spread over fewer than ten atoms. The optical permittivity is from r²SCAN in VASP.", "check_against_measurements": {"summary": "This method failed its check, against internal photoemission from one group on 12 channels and photoemission from seven groups on silicon. Between channels, a change in the insulator's conduction edge over the channel's valence edge was 0.68 eV off (root mean square), where 0.5 was allowed and predicting no change gives 0.70. A change of insulator was 0.69 eV off for electrons, against 0.64, and 0.87 for holes, against 0.92. Without silica, both were about twice as far off as predicting no change. Against internal photoemission, the conduction edges of insulators other than silica lay 0.5 eV too low on silicon, on average, and 0.5 eV too high on germanium. Barriers for holes were 0.7 eV too high on average, and Al₂O₃'s and HfO₂'s on silicon 0.9 to 2.3 eV too high. Nine of the alloy channels weren't compared, SiGe among them. The channel's gap, which the barrier for electrons subtracts, is unchecked, as are the density, the permittivity and the bonds.", "properties": {}}, "caveats": ["By our own rule, a cell is partly crystallised if its cations' strongest Bragg peak is over half a perfect crystal's. Glassy ones have 0.15 to 0.4 of it, and some lie between.", "The hybrid's gaps of these glasses can miss those of real films by about 2 eV either way. Silica's is 9.9 eV against a measured 8.9 (Afanas'ev and Stesmans, 2000)."], "quench_ps": 14.4, "partly_crystallised": false, "density_g_cm3": 5.215, "optical_permittivity_zz": 3.948, "gap_ev": {"r2scan": 3.631, "hse06": 4.738, "dielectric_dependent_pbe0": 5.513, "dielectric_dependent_pbe0_with_vibrations": 5.226}, "cations": {"Ga": {"anions_around": 4.5, "median_bond_angstrom": 1.887}, "Zr": {"anions_around": 6.5, "median_bond_angstrom": 2.145}}, "largest_force_left_ev_angstrom": 0.045, "structure_from_learned_potential": {"lattice_angstrom": [[11.076, 0.0, 0.0], [0.0, 11.076, 0.0], [0.0, 0.0, 11.076]], "sites_fractional": [["O", 0.8546, 0.8878, 0.2765], ["Ga", 0.3458, 0.1634, 0.8623], ["O", 0.7267, 0.7395, 0.8017], ["O", 0.3055, 0.1008, 0.5071], ["Ga", 0.5456, 0.3708, 0.2176], ["Ga", 0.56, 0.7052, 0.7914], ["O", 0.8069, 0.1517, 0.275], ["O", 0.2199, 0.615, 0.5845], ["Ga", 0.1117, 0.5553, 0.7092], ["O", 0.6243, 0.3365, 0.0792], ["O", 0.8046, 0.5145, 0.97], ["Zr", 0.3832, 0.5262, 0.5558], ["Ga", 0.0568, 0.1859, 0.7662], ["O", 0.0773, 0.8571, 0.1286], ["O", 0.5785, 0.9339, 0.3237], ["O", 0.2815, 0.8912, 0.7382], ["Ga", 0.1963, 0.3874, 0.8703], ["Ga", 0.8416, 0.632, 0.0761], ["O", 0.8662, 0.7875, 0.0309], ["O", 0.4254, 0.7426, 0.8886], ["O", 0.4438, 0.5143, 0.0329], ["O", 0.4109, 0.2998, 0.9396], ["O", 0.8561, 0.4752, 0.4193], ["O", 0.4296, 0.0165, 0.9058], ["O", 0.707, 0.0513, 0.7874], ["Ga", 0.1093, 0.7194, 0.0445], ["Zr", 0.7394, 0.8728, 0.4], ["O", 0.582, 0.0958, 0.1188], ["O", 0.5689, 0.5351, 0.825], ["O", 0.0042, 0.6892, 0.7097], ["O", 0.258, 0.6482, 0.0587], ["O", 0.4568, 0.6746, 0.6543], ["O", 0.8013, 0.5184, 0.6584], ["Ga", 0.5355, 0.0305, 0.7749], ["Zr", 0.3704, 0.5891, 0.1976], ["Zr", 0.994, 0.1979, 0.312], ["O", 0.5459, 0.5342, 0.2495], ["O", 0.9064, 0.9169, 0.7767], ["O", 0.0265, 0.2218, 0.9248], ["O", 0.4155, 0.8751, 0.4821], ["Zr", 0.6272, 0.4345, 0.6746], ["O", 0.8103, 0.2591, 0.9613], ["Ga", 0.8361, 0.6776, 0.6849], ["Zr", 0.2004, 0.9838, 0.2092], ["O", 0.4351, 0.1451, 0.7141], ["O", 0.5743, 0.5146, 0.5138], ["O", 0.9018, 0.2147, 0.4709], ["O", 0.0101, 0.5884, 0.0946], ["Zr", 0.762, 0.8884, 0.9243], ["Ga", 0.5521, 0.4036, 0.9412], ["O", 0.0479, 0.4703, 0.8527], ["Zr", 0.9136, 0.3744, 0.5641], ["Ga", 0.1026, 0.2085, 0.0702], ["Ga", 0.7902, 0.948, 0.6593], ["O", 0.5519, 0.8814, 0.7085], ["O", 0.3735, 0.0352, 0.256], ["Ga", 0.9282, 0.9315, 0.1369], ["Zr", 0.4895, 0.938, 0.1296], ["O", 0.7198, 0.3032, 0.5828], ["Ga", 0.7691, 0.2149, 0.8078], ["O", 0.0865, 0.0489, 0.676], ["O", 0.5265, 0.1609, 0.4688], ["Zr", 0.7116, 0.1948, 0.4388], ["Zr", 0.9905, 0.5167, 0.284], ["O", 0.2692, 0.5235, 0.8022], ["O", 0.1478, 0.7999, 0.8964], ["O", 0.4536, 0.7584, 0.2048], ["Zr", 0.7352, 0.178, 0.1091], ["Ga", 0.3511, 0.5996, 0.9252], ["O", 0.6092, 0.8694, 0.0036], ["O", 0.3221, 0.3635, 0.4683], ["Ga", 0.4037, 0.8333, 0.6415], ["O", 0.0896, 0.0521, 0.3773], ["O", 0.0217, 0.6624, 0.3785], ["O", 0.8206, 0.0217, 0.0387], ["Ga", 0.1602, 0.0241, 0.523], ["Ga", 0.4354, 0.0315, 0.4101], ["Zr", 0.939, 0.399, 0.983], ["Ga", 0.323, 0.2848, 0.0841], ["Ga", 0.4866, 0.7707, 0.3678], ["Ga", 0.3179, 0.8746, 0.9068], ["O", 0.2028, 0.5269, 0.279], ["O", 0.3131, 0.9061, 0.0715], ["O", 0.8117, 0.5847, 0.2299], ["O", 0.0288, 0.0778, 0.1558], ["Ga", 0.4001, 0.2349, 0.5683], ["O", 0.8065, 0.8022, 0.5725], ["O", 0.2274, 0.8423, 0.3147], ["Zr", 0.1809, 0.7159, 0.4282], ["O", 0.3808, 0.3588, 0.2192], ["O", 0.137, 0.8557, 0.5506], ["O", 0.2552, 0.1392, 0.0247], ["O", 0.7428, 0.0221, 0.5192], ["Ga", 0.2274, 0.3624, 0.332], ["O", 0.0571, 0.365, 0.3805], ["O", 0.184, 0.3715, 0.035], ["O", 0.6328, 0.3086, 0.8134], ["O", 0.9579, 0.3311, 0.1572], ["Zr", 0.6878, 0.5354, 0.3674], ["O", 0.2166, 0.2474, 0.7787], ["O", 0.4477, 0.3797, 0.652], ["Zr", 0.0838, 0.8595, 0.7317], ["O", 0.6445, 0.7151, 0.3962], ["O", 0.1809, 0.2284, 0.2343], ["O", 0.3723, 0.6399, 0.3983], ["O", 0.9062, 0.2429, 0.7174], ["O", 0.658, 0.3395, 0.3334], ["O", 0.0694, 0.4216, 0.6235]]}, "structure_after_r2scan": {"lattice_angstrom": [[11.184, -0.017, 0.366], [-0.017, 10.817, -0.018], [0.366, -0.018, 11.122]], "sites_fractional": [["O", 0.8566, 0.8796, 0.2766], ["Ga", 0.3533, 0.1685, 0.8632], ["O", 0.726, 0.7489, 0.7955], ["O", 0.3062, 0.1039, 0.5047], ["Ga", 0.5329, 0.3711, 0.2124], ["Ga", 0.5615, 0.718, 0.7782], ["O", 0.8144, 0.1413, 0.2731], ["O", 0.2075, 0.5951, 0.5917], ["Ga", 0.0931, 0.5389, 0.7073], ["O", 0.611, 0.3363, 0.0706], ["O", 0.8255, 0.5163, 0.973], ["Zr", 0.3823, 0.5265, 0.5743], ["Ga", 0.0624, 0.2206, 0.7347], ["O", 0.0747, 0.8562, 0.1305], ["O", 0.589, 0.9477, 0.3398], ["O", 0.2815, 0.9093, 0.7402], ["Ga", 0.2222, 0.3928, 0.8737], ["Ga", 0.8502, 0.6358, 0.0807], ["O", 0.8761, 0.7904, 0.0243], ["O", 0.4295, 0.7561, 0.8851], ["O", 0.4584, 0.5326, 0.0367], ["O", 0.3898, 0.3156, 0.9481], ["O", 0.8411, 0.456, 0.4093], ["O", 0.4409, 0.0206, 0.9126], ["O", 0.7122, 0.0495, 0.7955], ["Ga", 0.1152, 0.7178, 0.0435], ["Zr", 0.7384, 0.8705, 0.4047], ["O", 0.5816, 0.095, 0.1236], ["O", 0.5674, 0.5425, 0.8161], ["O", 0.0011, 0.6863, 0.7112], ["O", 0.2595, 0.6413, 0.0613], ["O", 0.4512, 0.6846, 0.6505], ["O", 0.805, 0.5156, 0.6527], ["Ga", 0.5465, 0.0334, 0.7762], ["Zr", 0.3688, 0.5965, 0.2019], ["Zr", 0.9981, 0.2012, 0.3031], ["O", 0.5416, 0.5351, 0.2546], ["O", 0.9109, 0.9197, 0.7717], ["O", 0.014, 0.2141, 0.8987], ["O", 0.4051, 0.8778, 0.4779], ["Zr", 0.6286, 0.4305, 0.672], ["O", 0.8126, 0.2646, 0.9739], ["Ga", 0.8384, 0.6793, 0.6798], ["Zr", 0.1983, 0.9696, 0.2151], ["O", 0.4425, 0.1418, 0.7145], ["O", 0.5757, 0.5115, 0.5173], ["O", 0.9013, 0.2017, 0.4637], ["O", 0.0146, 0.5882, 0.1019], ["Zr", 0.7705, 0.8918, 0.925], ["Ga", 0.5444, 0.4081, 0.9408], ["O", 0.0702, 0.4758, 0.8601], ["Zr", 0.9079, 0.3626, 0.5542], ["Ga", 0.099, 0.1716, 0.0197], ["Ga", 0.8012, 0.9554, 0.6577], ["O", 0.5527, 0.8865, 0.6969], ["O", 0.3702, 0.0259, 0.255], ["Ga", 0.9251, 0.9329, 0.1351], ["Zr", 0.4842, 0.9384, 0.1132], ["O", 0.7184, 0.3007, 0.5706], ["Ga", 0.7718, 0.2187, 0.8236], ["O", 0.0855, 0.0621, 0.666], ["O", 0.5245, 0.1681, 0.4642], ["Zr", 0.7098, 0.1862, 0.4312], ["Zr", 0.9835, 0.5179, 0.2886], ["O", 0.299, 0.5259, 0.8034], ["O", 0.1486, 0.8009, 0.8949], ["O", 0.4586, 0.7665, 0.2098], ["Zr", 0.7281, 0.1889, 0.1233], ["Ga", 0.3662, 0.6062, 0.9264], ["O", 0.6154, 0.8639, 0.0025], ["O", 0.3208, 0.367, 0.4786], ["Ga", 0.4034, 0.8481, 0.6381], ["O", 0.0956, 0.0466, 0.3707], ["O", 0.0111, 0.6478, 0.4091], ["O", 0.8207, 0.0256, 0.0442], ["Ga", 0.1608, 0.0262, 0.5166], ["Ga", 0.4404, 0.0345, 0.4017], ["Zr", 0.9531, 0.3965, 0.9937], ["Ga", 0.2901, 0.2825, 0.1045], ["Ga", 0.4853, 0.7674, 0.3724], ["Ga", 0.3144, 0.881, 0.9029], ["O", 0.1975, 0.5359, 0.2925], ["O", 0.3103, 0.8987, 0.0682], ["O", 0.813, 0.5963, 0.2366], ["O", 0.0349, 0.0818, 0.1477], ["Ga", 0.3984, 0.2325, 0.5722], ["O", 0.8143, 0.8055, 0.5693], ["O", 0.2207, 0.8161, 0.3054], ["Zr", 0.1755, 0.6986, 0.4337], ["O", 0.3692, 0.3774, 0.2151], ["O", 0.143, 0.8528, 0.5533], ["O", 0.2559, 0.1287, 0.0188], ["O", 0.7384, 0.0234, 0.5258], ["Ga", 0.2252, 0.3697, 0.3513], ["O", 0.0516, 0.3683, 0.3947], ["O", 0.1567, 0.3501, 0.0298], ["O", 0.6318, 0.3073, 0.818], ["O", 0.9478, 0.3451, 0.1743], ["Zr", 0.6811, 0.5292, 0.3615], ["O", 0.2277, 0.2489, 0.7806], ["O", 0.4502, 0.3752, 0.6563], ["Zr", 0.0864, 0.8637, 0.7318], ["O", 0.6391, 0.7132, 0.3996], ["O", 0.1878, 0.2396, 0.2451], ["O", 0.3701, 0.6348, 0.4069], ["O", 0.8915, 0.24, 0.7092], ["O", 0.6564, 0.321, 0.3024], ["O", 0.064, 0.3803, 0.6417]]}, "run_times": ["r²SCAN and HSE06 on the channel's crystal in our DFT code (8 atoms): 26 s on 16 vCPUs (Intel Xeon).", "melt, quench and vibrations of the glass with PET-MAD, 6 runs (108 atoms): 845 to 2,530 s each on 4 vCPUs (AMD EPYC, Intel Xeon).", "r²SCAN relaxation of the glass in our DFT code, 6 runs (108 atoms): 100 to 278 s each on 16 vCPUs (AMD EPYC, Intel Xeon).", "levels of the glass in our DFT code, once with HSE06 and twice with dielectric-dependent PBE0, 6 runs (108 atoms): 224 to 487 s each on 16 vCPUs (AMD EPYC, Intel Xeon).", "melt and quench of the insulator on the channel with PET-MAD, 10 runs (231 atoms): 720 to 1,363 s each on 16 vCPUs (AMD EPYC, Intel Xeon).", "r²SCAN relaxation of the stack in our DFT code, 10 runs (231 atoms): 115 to 566 s each on 16 vCPUs (AMD EPYC, Intel Xeon)."]}